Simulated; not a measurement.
{"formula": "Zn2SnO4", "space_group": "Imma", "property": "a calculation that gave no result", "of": {"calculation": "a search for hops in a learned potential", "settings": {"ion": "O", "by": "interstitial"}}, "method": {"name": "a search for hops in a learned potential, for the crystal as relaxed in r²SCAN", "program": "UPET 0.3.1, and the DFT code"}, "notes": ["The remaining notes are on the crystal's structure and ground state.", "The gap of an oxide of Zn, Cd, In or tetravalent Sn in r²SCAN is often half the real one."], "caution": "The crystal's structure or ground state is in some doubt; see the notes after the results.", "structure": {"cell": {"a": 5.996, "b": 6.236, "c": 8.672}, "sites": [["Zn", "4c", 0.25, 0.25, 0.25], ["Zn", "4e", 0, 0.25, 0.641], ["Sn", "4a", 0, 0, 0], ["O", "8h", 0, 0.0168, 0.2348], ["O", "8i", 0.2332, 0.25, 0.0008]], "relaxed_in": "r²SCAN", "starting_structure": "a calculated one from the Materials Project"}, "ground_state": {"method": "r²SCAN", "program": "dft", "energy_above_hull_meV_per_atom": 19, "magnetic_order": "none"}, "notes_on_the_results": {"notes": ["No barrier is given for interstitial O, since the search in the learned potential failed to reach the saddle of a hop that may decide the barrier, and a second search, in PET-OMat, gave no sound path either. So DFT had no sound path to calculate. The search ran in the learned potential PET-MAD, in a supercell of 56 atoms that repeats every 8.7 Å, with the crystal's lattice held. The interstitial and its saddles were then relaxed again in a cell of 224 atoms (14.8 Å), whose energies are given. The potential has no notion of charge. The interstitial can rest in several forms. Form A is at (0.00, 0.10, 0.31), with 2 Zn at 1.98 Å and 1 O at 1.45 Å. Form B, which is 0.08 eV higher, is at (0.11, 0.02, 0.72), with 2 Zn at 1.96 to 2.00 Å and 1 O at 1.47 Å. Form C, which is 0.10 eV higher, is a pair of O atoms 1.45 Å apart that share one O2 site. Form D, which is 0.42 eV higher, is at (0.37, 0.25, 0.03), with 2 Zn at 1.96 to 2.03 Å and 1 O at 1.45 Å. Energies are counted from the interstitial's lowest form. The interstitial's lowest hops are one from form B to form B, in which 2 atoms move together, by 0.82 and 0.82 Å, with its saddle at 0.17 eV; one from form C to form C, in which the interstitial only turns in place, 2 atoms moving by 0.96 and 0.96 Å, at 0.37 eV; one from form C to form D, in which the interstitial only turns in place, 2 atoms moving by 0.82 and 0.76 Å, at 0.50 eV; one from form B to form B, in which 2 atoms move, but not in step, by 2.35 and 2.35 Å, at 0.59 eV in the smaller cell; one from form B to form B, in which 2 atoms move together, by 2.35 and 0.82 Å, at 0.65 eV. A saddle that is given only for the smaller cell couldn't be followed into the larger. Of 40 candidate hops, 19 were followed to a saddle. As the potential relaxes them, without DFT, the hops that it followed to a saddle cross the crystal along a at 0.59 eV, which is at best an upper limit. That figure doesn't count as a value. Halfway along, and roughly relaxed by the potential in the smaller cell, one hop whose saddle wasn't reached lies at 0.51 eV. The search broke down there, so that is no result. Its band had its highest image at 6.19 eV when given up, which is no result either. The search was then repeated with PET-OMat as the potential. As the potential relaxes them, without DFT, the hops that it followed to a saddle cross the crystal along a at 0.47 eV, which is at best an upper limit. That figure doesn't count as a value. Halfway along, and roughly relaxed by the potential in the smaller cell, one hop whose saddle wasn't reached lies at 0.42 eV. The search broke down there, so that is no result. Its band had its highest image at 1.48 eV when given up, which is no result either. Every barrier, place, length and energy here, but the perfect crystal's, comes from structures that the learned potential relaxed and DFT didn't. Fixed settings of the search for hops, unless a run says otherwise: BFGS relaxes the defect's forms to 0.015 eV/Å or for 150 steps, whichever comes first. Each hop is first relaxed halfway along, in up to 5 of the roomiest ways past the atoms in between. Only hops that may bear on a barrier, and a few more, get a band, by one of those ways. Another way gets one only if its middle lies below that band's top, so a lower way can be missed. A band starts with 5 to 9 images between its ends, and has springs of 1 eV/Å² and the improved tangent. FIRE moves it to 0.3 eV/Å or for 25 steps, and then, with its top image climbing and looser limits for the others, to 0.04 eV/Å or for 80 steps. A band that passes a resting place is split there. A top image that hasn't settled is then moved on its own, by BFGS. A hop is given up if its ends relax to other places, if over 0.12 eV/Å is left on its top image, or if an atom jumps over 2.2 Å between images. In a larger cell BFGS relaxes each form and saddle to 0.01 eV/Å or for 110 steps, with a saddle kept from moving along its band. Any band still running 120 minutes into the search is stopped, and so is any relaxation at 180 minutes. Within one search, any second potential only recalculates the energies, with no atom moved, and its figures aren't given here.", "The remaining notes are on the crystal's structure and ground state.", "Learned potentials relaxed some other structures of this formula and put them higher, and DFT didn't calculate them, so one may still be lower."]}, "run_times": {"this_calculation": ["The learned potential PET-MAD, relaxations and nudged elastic bands for an interstitial's hops, then single points of the smaller cell in PET-OMat (57 atoms, at least 19 paths, minima and saddles relaxed again with 225 atoms): 1.7 h on 16 vCPUs (AMD EPYC).", "The learned potential PET-OMat, relaxations and nudged elastic bands for an interstitial's hops, then single points of the smaller cell in PET-MAD (57 atoms, at least 22 paths, minima and saddles relaxed again with 225 atoms): 46 min on 16 vCPUs (Intel Xeon).", "Together these used 40 vCPU-hours."]}}